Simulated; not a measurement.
{"formula": "BaIn2ZrF8", "space_group": "P2/m", "property": "band gap", "method": {"name": "HSE06, without phonons or spin–orbit coupling, but for the values that name the coupling", "program": "dft", "known_error": "In our tests on 31 oxides and halides of Zn, Cd, Ga, In, Ge, Sn or Sb, HSE06's gap was nearly always narrower than the measured one, by 0.55 eV on average."}, "notes": ["Coordinates of k are in the reciprocal axes of the conventional cell."], "structure": {"cell": {"a": 4.401, "b": 7.918, "c": 6.483, "beta": 93.52}, "sites": [["Ba", "1a", 0, 0, 0], ["In", "2l", 0.5, 0.2493, 0.5], ["Zr", "1b", 0, 0.5, 0], ["F", "2m", 0.4981, 0, 0.2471], ["F", "2n", 0.389, 0.5, 0.1775], ["F", "4o", 0.101, 0.3014, 0.8141]], "relaxed_in": "r²SCAN", "starting_structure": "a calculated one from the Alexandria database"}, "values": {"band_gap_eV": 3.07, "gap_type": "indirect", "valence_top_at": "zone-boundary point k = (0.5, 0, −0.5)", "conduction_bottom_at": "zone-boundary point k = (0.5, 0, 0)", "least_direct_gap_eV": 3.17, "least_direct_gap_at": "zone-boundary point k = (0.5, 0, 0)", "band_gap_with_spin_orbit_eV": 3.06}, "ground_state": {"method": "r²SCAN", "program": "dft", "energy_above_hull_meV_per_atom": 141, "band_gap_eV": 2.44, "magnetic_order": "none"}, "notes_on_the_results": {"notes": ["The gap with spin–orbit coupling is HSE06's, less the 0.01 eV that the coupling takes from the gap in r²SCAN on this structure."]}, "run_times": {"this_property": ["HSE06 single point with band energies (12 atoms, 40 k-points, bands at 4 k-points): 15 s on 16 vCPUs (AMD EPYC).", "r²SCAN+SOC single point with band energies (12 atoms, 40 k-points, with a search for the band edges over many further k-points): 12 s on 16 vCPUs (AMD EPYC).", "Together these used 7.2 vCPU-minutes.", "Of these, the runs added for a study of the band edges with spin–orbit coupling (methods run: r²SCAN+SOC) used 3.2 vCPU-minutes.", "A calculation may also rest on runs that weren't added for it."]}}